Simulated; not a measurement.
{"formula": "Ti4Co3Cu", "space_group": "Pmmm", "property": "electric field gradients and quadrupole couplings", "method": {"name": "r²SCAN", "program": "dft", "known_error": "In our tests on 74 crystals, none a known magnet or with a U, 83 quadrupole couplings lay typically 10% from the measured ones, but small ones can be far off, and in four salts with nearly degenerate d orbitals Fe's Mössbauer splittings were mostly 1.6 to 3 times too large."}, "notes": ["The gradients are for atoms at rest. Vzz is the tensor's principal value of largest size. A coupling is the size of eQVzz/h, for the isotope's tabulated quadrupole moment Q (Stone, IAEA, INDC(NDS)-0833, 2021). A site's number counts its element's sites in the structure's order.", "The gradients are those of the magnetic state, whose order, uneven filling of the orbitals or slight distortion can give a site a gradient or an asymmetry that the structure's symmetry forbids. Where it makes a site's atoms differ, the largest is given. An NQR line leaves out the hyperfine field of that order, which would split it.", "The remaining notes are on the crystal's structure and ground state.", "r²SCAN puts the magnetic metals Cr, Fe and Co too low in energy beside many of their compounds, so one that has been made can seem unstable, most of all where that element is among its competing phases.", "r²SCAN can give a metal moments that are too large, or that the real one lacks, and can choose the wrong order."], "caution": "Some of these results are doubtful; see the notes after them.", "values": {"sites": {"Ti1": {"Vzz_1e21_V_per_m2": 0.07, "asymmetry": 0.03, "isotope": "49Ti", "quadrupole_coupling_size_MHz": 0.408, "highest_NQR_line_MHz": 0.087}, "Ti2": {"Vzz_1e21_V_per_m2": 0.83, "asymmetry": 0.33, "isotope": "49Ti", "quadrupole_coupling_size_MHz": 4.97, "highest_NQR_line_MHz": 1.05}, "Ti3": {"Vzz_1e21_V_per_m2": 0.53, "asymmetry": 0.98, "isotope": "49Ti", "quadrupole_coupling_size_MHz": 3.15, "highest_NQR_line_MHz": 0.606}, "Co1": {"Vzz_1e21_V_per_m2": -0.72, "asymmetry": 0.09, "isotope": "59Co", "quadrupole_coupling_size_MHz": 7.29, "highest_NQR_line_MHz": 1.56}, "Co2": {"Vzz_1e21_V_per_m2": -0.32, "asymmetry": 0.81, "isotope": "59Co", "quadrupole_coupling_size_MHz": 3.2, "highest_NQR_line_MHz": 0.639}, "Cu": {"Vzz_1e21_V_per_m2": 0.31, "asymmetry": 0.56, "Vzz_axis": "along a", "isotope": "63Cu", "quadrupole_coupling_size_MHz": 1.62, "highest_NQR_line_MHz": 0.853}}}, "structure": {"cell": {"a": 3.006, "b": 4.267, "c": 8.497}, "sites": [["Ti", "1a", 0, 0, 0], ["Ti", "1c", 0, 0, 0.5], ["Ti", "2r", 0, 0.5, 0.2459], ["Co", "1f", 0.5, 0.5, 0], ["Co", "2s", 0.5, 0, 0.2494], ["Cu", "1h", 0.5, 0.5, 0.5]], "relaxed_in": "r²SCAN", "starting_structure": "a calculated one from the Alexandria database"}, "ground_state": {"method": "r²SCAN", "program": "dft", "energy_above_hull_meV_per_atom": 32, "magnetic_order": "ferrimagnetic"}, "notes_on_the_results": {"notes": ["By Löwdin's projections, Cu's d orbitals hold 9.63 electrons, and dxy + dx²−y² − (dxz + dyz)/2 − dz² is 0.00, with z along the axis of Vzz. These counts move charge from anions to cations, so they compare only between sites with like neighbours, and to about 0.03 electron. A positive imbalance makes Vzz more positive, but uneven p orbitals, which aren't counted, often outweigh it.", "At Ti1, Ti2, Ti3, Co1 and Co2, a coarser mesh of k-points may change the gradient by up to a quarter, or by 0.04 × 10²¹ V/m² where it is small.", "Where the asymmetry is near 1, Vzz's sign and axis say little."]}, "run_times": {"this_property": ["r²SCAN single point with electric field gradients, 2 runs (8 atoms, spin-polarised): 54 s (1,728 k-points) and 1.7 min (3,528 k-points) on 16 vCPUs (AMD EPYC).", "r²SCAN single point (8 atoms, 768 k-points, spin-polarised): 46 s on 16 vCPUs (AMD EPYC).", "Together these used 54 vCPU-minutes."]}}